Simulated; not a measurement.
{"formula": "BaAg2Au", "space_group": "R3m", "property": "electric field gradients and quadrupole couplings", "method": {"name": "r²SCAN", "program": "dft", "known_error": "These runs use's own PAW data, which differ from the ground state's."}, "notes": ["The gradients are for atoms at rest. Vzz is the tensor's principal value of largest size. A coupling is the size of eQVzz/h, for the isotope's tabulated quadrupole moment Q (Stone, IAEA, INDC(NDS)-0833, 2021). A site's number counts its element's sites in the structure's order.", "Spin–orbit coupling is left out, which can move the gradients at and beside Au. In our tests it moved some heavy elements' by next to nothing, and Bi's in Bi₂Se₃ by over half."], "caution": "Some of these results are doubtful; see the notes after them.", "values": {"sites": {"Ba": {"Vzz_1e21_V_per_m2": -6.81, "asymmetry": 0.0, "isotope": "137Ba", "quadrupole_coupling_size_MHz": 38.9, "highest_NQR_line_MHz": 19.4}, "Ag1": {"Vzz_1e21_V_per_m2": 10.4, "asymmetry": 0.0}, "Ag2": {"Vzz_1e21_V_per_m2": 9.86, "asymmetry": 0.0}, "Au": {"Vzz_1e21_V_per_m2": 22.7, "asymmetry": 0.0, "Vzz_axis": "along c", "isotope": "197Au", "quadrupole_coupling_size_MHz": 301, "highest_NQR_line_MHz": 150}}}, "structure": {"cell": {"a": 4.753, "c": 16.477}, "sites": [["Ba", "3a", 0, 0, 0], ["Ag", "3a", 0, 0, 0.1998], ["Ag", "3a", 0, 0, 0.5013], ["Au", "3a", 0, 0, 0.7955]], "relaxed_in": "r²SCAN", "starting_structure": "a calculated one from the Alexandria database"}, "ground_state": {"method": "r²SCAN", "program": "dft", "energy_above_hull_meV_per_atom": 51, "magnetic_order": "none"}, "notes_on_the_results": {"notes": ["By Löwdin's projections in the DFT code, Au's d orbitals hold 9.76 electrons, and dxy + dx²−y² − (dxz + dyz)/2 − dz² is −0.01, with z along the axis of Vzz. These counts move charge from anions to cations, so they compare only between sites with like neighbours, and to about 0.03 electron. A positive imbalance makes Vzz more positive, but uneven p orbitals, which aren't counted, often outweigh it.", "The gradient at Au is less sure than the known error says. Those of linear gold(I) were 11 to 38% too small, and those of square-planar gold(III) up to 1.9 mm/s off, most of all where the measured one is near zero.", "At Ba, Ag1 and Ag2, a coarser mesh of k-points may change the gradient by up to a quarter, or by 0.04 × 10²¹ V/m² where it is small."]}, "run_times": {"this_property": ["r²SCAN single point with electric field gradients (4 atoms, 11,664 k-points): 2.6 min on 4 vCPUs (Intel Xeon).", "r²SCAN single point with electric field gradients on a coarser k-mesh as a check (4 atoms, 4,500 k-points): 47 s on 4 vCPUs (Intel Xeon).", "r²SCAN single point (4 atoms, 1,960 k-points): 48 s on 4 vCPUs (AMD EPYC).", "Together these used 17 vCPU-minutes."]}}